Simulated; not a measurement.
{"molecule": "SiEt(OMe)2", "what": "The cross section and rate for the ionisation of ethyldimethoxosilicon by electrons, with its polarisability, in the gas", "formula": "C4H11O2Si", "ligands": {"Et": "ethyl", "OMe": "methoxo"}, "about": "Each species is calculated as one molecule in vacuum, in its lowest form found. Molecules are chosen to fill series, and some have never been made.", "series": ["The ions of Si(OMe)2X, in the gas", "The ions of SiEtX2, in the gas", "The ions of SiEt₃₋ₙ(OMe)ₙ, in the gas", "The ions of SiEt(OMe)ₙ, in the gas"], "method": {"structure": "The lowest form found of the neutral, a doublet, from starts that the learned potential OrbMol-v2 proposed. It was relaxed in ωB97X-D3(BJ), in PySCF.", "cross_section": "The binary-encounter-Bethe (BEB) model of Kim and Rudd (Phys. Rev. A 50, 3954), a formula with no fitted constant, on the binding and kinetic energies of Hartree–Fock orbitals from PySCF 2.15.1. Those are in def2-TZVP. The level with the largest share (97%) of the orbital that ωB97X-D3(BJ)'s ion lacks is moved to ωB97M-V's vertical ionisation energy, as is any that lies above that, and the others keep Hartree–Fock's energies, which are often too deep. The rates depend strongly on those levels, so they're rougher than the peak. It's the total over all the ions that a collision gives, but leaves out excitation followed by autoionisation. Orbitals of like energies are listed together. Atoms beyond Ne have that basis uncontracted, and SBKJC core potentials, after Huo and Kim (Chem. Phys. Lett. 319, 576). Ionisation from those cores is left out.", "on_G₀W₀'s_levels": "The same sum, on ωB97X-D3(BJ)'s orbitals in that basis, with their binding energies from PySCF's G₀W₀ (density-fitted, by analytic continuation), and with no level moved. Each estimates a band of the photoelectron spectrum, without spin–orbit coupling, though beyond about 20 eV a real band often breaks up into satellites. Levels that DFT puts deeper than 40 eV only keep DFT's energies, and are marked so. A level's make-up is Löwdin's, in the free atoms' orbitals. Each spin has levels of its own, which only roughly stand for the ion's multiplets.", "dipole_and_polarisability": "ωB97M-V without its VV10 term, in PySCF, with all electrons in x2c-TZVPPall and diffuse functions. The polarisability is the electronic part alone, from the dipole in small static fields."}, "checks_against_measurements": ["On 13 measured peak cross sections of main-group molecules (etchants, CO2 and halides of Si, Ga, Ge and Sn), BEB on Hartree–Fock's levels is off by a mean of 1.54 Å² (20.6%), and it misses the limits that were set beforehand (20% in values, 50% in their differences, and 85% of those with the right sign). Its mean signed error is -9.8%, and its largest is 3.71 Å². Its differences between related molecules are 38% off, and 10 of the 11 that are clearly not zero have the right sign. On those 13, BEB on G₀W₀'s levels is off by 22.7%, and misses the limits too. On 7 more (alcohols, oxides of nitrogen and C2H2), which are too few to judge, the two are off by 12.5% and 20.6%, or 16.1% and 19.5% with a rough value for SiMe4.", "The rates, and the cross sections away from the peak, aren't checked.", "On 240 measured photoelectron bands up to 20 eV, of 50 small closed-shell molecules with no metal (matched in order), G₀W₀ is off by a mean of 0.24 eV (1.6%) and at most 1.0 eV, which passes the limit of 3% that was set beforehand. On 58 measured first bands of closed shells, many with heavy atoms, G₀W₀ is off by a mean of 0.15 eV (1.3%) and at most 0.5 eV, which passes the limit of 3% that was set beforehand. Radicals' aren't checked.", "On 16 measured polarisabilities (of hydrides, halides, three metallocenes and OsO4), ωB97M-V is off by a mean of 0.31 Å³ (3.6%), which passes the limit of 6% that was set beforehand, as do its trends. It had no case like this one, so this counts as unchecked."], "vertical_ionisation_energy_eV": {"ωB97M-V": 7.07, "PBE0-D3(BJ)": 7.21, "r²SCAN-D4": 7.16, "B2GP-PLYP-D3(BJ)": 7.14, "CCSD(T)": 7.18}, "Hartree–Fock_orbitals_[binding_eV,kinetic_eV,electrons]": [[8.5, 28.1, 1, "moved to the ionisation energy"], [11.5, 38.4, 1], [12.0, 43.3, 1], [12.1, 50.7, 1], [12.5, 48.2, 2], [12.9, 46.1, 3], [13.3, 30.1, 2], [13.6, 37.9, 2], [13.9, 31.7, 1], [14.3, 31.1, 1], [15.5, 30.2, 2], [16.0, 28.5, 2], [16.2, 40.6, 2], [16.8, 34.2, 2], [17.1, 37.2, 3], [17.4, 35.4, 1], [17.8, 40.5, 2], [19.2, 39.8, 2], [22.8, 32.9, 2], [25.1, 41.1, 4], [27.6, 33.8, 2], [36.4, 69.4, 3], [37.0, 67.5, 1], [306.0, 436.0, 8], [559.0, 794.4, 4]], "BEB_cross_section_Å²": {"8 eV": 0.154, "10 eV": 0.482, "12 eV": 0.777, "15 eV": 2.0, "20 eV": 5.29, "30 eV": 10.7, "50 eV": 15.5, "70 eV": 16.7, "100 eV": 16.5, "200 eV": 13.3, "500 eV": 7.92, "1000 eV": 4.82}, "its_peak": {"eV": 78, "Å²": 16.8}, "BEB_rate_coefficient_for_Maxwellian_electrons_m³_per_s": {"kT = 2 eV": {"value": 6e-16, "with_the_methods'_highest_and_lowest_ionisation_energies": [5.5e-16, 6e-16]}, "kT = 3 eV": {"value": 3.5e-15, "with_the_methods'_highest_and_lowest_ionisation_energies": [3.4e-15, 3.5e-15]}, "kT = 5 eV": {"value": 2.1e-14, "with_the_methods'_highest_and_lowest_ionisation_energies": [2e-14, 2.1e-14]}, "kT = 10 eV": {"value": 1.1e-13, "with_the_methods'_highest_and_lowest_ionisation_energies": [1.1e-13, 1.1e-13]}}, "on_G₀W₀'s_levels": {"G₀W₀_levels_[binding_eV,kinetic_eV,electrons,make-up]": [[7.6, 30.5, 1, "42% Si 3p"], [10.6, 51.2, 1, "58% O 2p, 22% C 2p"], [10.9, 50.4, 2, "56% O 2p, 21% C 2p"], [11.3, 50.0, 2, "57% O 2p"], [11.7, 50.1, 2, "56% O 2p"], [11.9, 44.9, 1, "44% O 2p, 22% C 2p"], [12.4, 37.1, 1, "37% C 2p, 31% H 1s"], [12.7, 31.0, 2, "47% C 2p, 41% H 1s"], [12.8, 35.8, 1, "39% C 2p, 29% H 1s"], [13.2, 31.9, 2, "73% C 2p"], [14.6, 31.7, 2, "58% C 2p, 26% H 1s"], [15.0, 31.1, 2, "56% C 2p, 28% H 1s"], [15.1, 37.1, 2, "48% C 2p, 24% O 2p"], [15.6, 31.3, 2, "51% C 2p, 24% H 1s"], [15.8, 34.8, 4, "43% C 2p, 30% O 2p"], [16.4, 40.5, 2, "41% O 2p, 34% C 2p"], [17.6, 39.8, 2, "39% O 2p, 28% C 2p"], [20.4, 33.9, 2, "38% C 2s, 34% H 1s"], [22.5, 42.7, 4, "38% C 2s, 30% H 1s"], [24.1, 34.6, 2, "59% C 2s, 27% H 1s"], [30.9, 69.6, 3, "66% O 2s"], [31.4, 67.2, 1, "64% O 2s"], [280.1, 435.6, 8, "99% C 1s", "DFT's"], [522.7, 793.8, 4, "100% O 1s", "DFT's"]], "BEB_cross_section_Å²": {"8 eV": 0.0571, "10 eV": 0.329, "12 eV": 0.791, "15 eV": 2.49, "20 eV": 6.54, "30 eV": 12.6, "50 eV": 17.7, "70 eV": 18.9, "100 eV": 18.5, "200 eV": 14.8, "500 eV": 8.72, "1000 eV": 5.3}, "its_peak": {"eV": 76, "Å²": 18.9}, "BEB_rate_coefficient_for_Maxwellian_electrons_m³_per_s": {"kT = 2 eV": 5.5e-16, "kT = 3 eV": 3.9e-15, "kT = 5 eV": 2.4e-14, "kT = 10 eV": 1.3e-13}, "agreement": "Its first level, at 7.56 eV, is 7% above ωB97M-V's vertical ionisation energy. Its peak is 13% above that on Hartree–Fock's levels, and its rate at kT = 3 eV is 10% above theirs."}, "in_ωB97M-V": {"dipole_moment_D": 1.05, "mean_polarisability_Å³": 13.5}, "atoms_in_ωB97X-D3(BJ)_Å": "Si 0.000 0.000 0.000; C -1.496 2.203 -0.993; C -0.403 1.837 0.023; H -1.192 1.942 -2.019; H -1.722 3.281 -0.973; H -2.427 1.656 -0.780; H -0.710 2.104 1.048; H 0.526 2.401 -0.174; C 1.508 0.000 -2.258; O 0.402 -0.501 -1.528; H 2.458 -0.167 -1.722; H 1.555 -0.526 -3.223; H 1.403 1.082 -2.456; C -1.633 -2.166 0.151; O -1.393 -0.787 0.383; H -1.529 -2.413 -0.918; H -0.935 -2.796 0.729; H -2.660 -2.394 0.475", "run_times": ["ωB97X-D3(BJ) relaxations of a neutral species, with its vibrations, and its single points in four functionals and with spin–orbit coupling, and its ions at that structure, its Hartree–Fock orbitals and its dipole in small fields, in PySCF (18 atoms): 1,031 s on 8 vCPUs (AMD EPYC).", "ωB97X-D3(BJ) single points of a neutral and its cation, with the neutral's Hartree–Fock orbitals and G0W0 levels, in PySCF (18 atoms): 204 s on 8 vCPUs (AMD EPYC)."]}